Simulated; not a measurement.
{"formula": "Cs3PbGe2Br9", "space_group": "P-3m1", "property": "refractive index and optical absorption", "method": {"name": "r²SCAN with spin–orbit coupling, by independent particles, with the shift that would give HSE06's gap without the coupling, and without excitons, local fields or phonons", "program": "dft", "known_error": "In our tests it missed 15 measured gaps of compounds of Tl, Pb or Bi by 0.4 eV on average, mostly too low, and eight refractive indices were 4% too high."}, "notes": ["Each transition is smeared by 0.1 eV, which limits how well an onset is placed.", "If this is a halide perovskite, its gap with the coupling is far too narrow: in our tests by 0.5 eV with germanium, and in static cubic cells by 1.1 to 2.1 with tin and 1.5 with lead.", "The remaining notes are on the crystal's structure and ground state.", "The ground state's two gaps alone don't show whether spin–orbit coupling has inverted the bands.", "Without spin–orbit coupling, the gap in r²SCAN+rVV10 of a compound of Pb, Bi or Po can be far wider than the real one, as it is in PbTe and Bi₂Te₃.", "With spin–orbit coupling a gap in r²SCAN+rVV10 is usually too narrow, unless the bands are inverted, so it needn't be nearer the real one than the gap without."], "structure": {"cell": {"a": 7.94, "c": 9.739}, "sites": [["Cs", "1a", 0, 0, 0], ["Cs", "2d", "1/3", "2/3", 0.3289], ["Pb", "1b", 0, 0, 0.5], ["Ge", "2d", "1/3", "2/3", 0.8425], ["Br", "3e", 0.5, 0, 0], ["Br", "6i", 0.1732, 0.8268, 0.6761]], "relaxed_in": "r²SCAN+rVV10", "starting_structure": "a calculated one from the Alexandria database"}, "values": {"refractive_index_at_long_wavelengths": 2.5, "electronic_permittivity": 6.26, "refractive_index_at_589_nm": 2.8, "refractive_index_at_589_nm_by_polarisation": {"across c": 2.79, "along c": 2.81}, "birefringence_at_long_wavelengths": 0.005, "birefringence_at_589_nm": 0.021, "abbe_number": null, "onset_of_direct_absorption_at_1_per_μm_eV": 1.0, "onset_above_band_gap_eV": 0.31, "onset_of_direct_absorption_at_10_per_μm_eV": 1.95, "direct_absorption_at_589_nm_per_μm": 12, "efficiency_of_an_ideal_solar_cell_0.5_μm_thick_by_direct_absorption_percent": 19.4}, "ground_state": {"method": "r²SCAN+rVV10", "program": "dft", "energy_above_hull_meV_per_atom": 18, "magnetic_order": "none"}, "notes_on_the_results": {"notes": ["Every transition is moved up by 0.28 eV, which without the coupling would make the least direct gap 1.27 eV, as in HSE06. The coupling narrows r²SCAN's least direct gap by 0.58 eV, to 0.41 eV, which the shift makes 0.69 eV. It narrows r²SCAN's band gap by 0.58 eV, and the same change turns the 1.27 eV in HSE06 into 0.69 eV.", "Direct absorption that is under 1 per μm, but can still matter in a thick piece, begins at the least direct gap of 0.69 eV.", "The polarisations' onsets lie close together: their spread, from where one reaches 1 per μm to where all do, is 0.03 eV.", "Up to 8 eV, the mean ε₂, smoothed by 0.1 eV, has peaks of 0.97 at 1.2 eV, 5.6 at 3.1 eV and 4.8 at 4.0 eV.", "Light of 589 nm lies above the direct gap, so the index there is the real part of a complex one, which we haven't tested and which can change fast with the wavelength. The mean index doesn't rise from 656 nm to 486, where it is 2.86 and 2.64, so it has no Abbe number.", "Sunlight (AM1.5G) offers 60.9 mA/cm² above the band gap of 0.69 eV, of which a film 500 nm thick on a mirror, with no reflection at its front, absorbs 51.1. With only the radiative loss of a perfect absorber with that gap, a film's efficiency would be 19.4%.", "Without the coupling, by the same functional and shift, absorption would reach 1 per μm at 1.39 eV, which is 0.12 eV above its band gap of 1.27 eV; at 589 nm the absorption would be 8.3 per μm and the index 2.76; a film's efficiency would be 30.7%."]}, "run_times": {"this_property": ["r²SCAN single point, 2 runs (15 atoms): 19 s (18 k-points) and 38 s (100 k-points) on 4 vCPUs (Intel Xeon).", "r²SCAN single point with band energies (15 atoms, 4×4×4 k-mesh, bands at 38 k-points): 12 s on 16 vCPUs (Intel Xeon).", "r²SCAN single point with band energies (15 atoms, 4×4×4 k-mesh, bands at 3 k-points): 30 s on 4 vCPUs (Intel Xeon).", "HSE06 single point with band energies (15 atoms, 36 k-points, bands at 1 k-point): 44 s on 16 vCPUs (Intel Xeon).", "r²SCAN+SOC single point with band energies (15 atoms, 36 k-points, with a search for the band edges over many further k-points): 14 s on 16 vCPUs (AMD EPYC).", "r²SCAN+SOC ground state and band symmetries (15 atoms, 4×4×4 k-mesh): 3.0 min on 16 vCPUs (Intel Xeon).", "r²SCAN+SOC single point with independent-particle optics (15 atoms, 4×4×4 k-mesh, 12×12×12 k-mesh for the optics, 314 bands): 24 min on 16 vCPUs (Intel Xeon).", "r²SCAN single point with independent-particle optics (15 atoms, 4×4×4 k-mesh, 12×12×12 k-mesh for the optics, 157 bands): 2.5 min on 16 vCPUs (Intel Xeon).", "r²SCAN single point with independent-particle optics (15 atoms, 100 k-points, 157 bands, k·p interpolation between the k-points): 3.5 min on 4 vCPUs (Intel Xeon).", "Together these used 8.6 vCPU-hours."]}}